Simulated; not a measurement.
{"formula": "TaW2MoB4", "space_group": "Pmm2", "property": "electric field gradients and quadrupole couplings", "method": {"name": "r²SCAN", "program": "dft", "known_error": "In our tests on 74 crystals, 83 quadrupole couplings of various elements lay typically 10% from the measured ones, and within 25% four times in five, though small ones can be far off."}, "notes": ["The gradients are for atoms at rest. Vzz is the tensor's principal value of largest size. A coupling is the size of eQVzz/h, for the isotope's tabulated quadrupole moment Q (Stone, IAEA, INDC(NDS)-0833, 2021). A site's number counts its element's sites in the structure's order.", "Spin–orbit coupling is left out, which can move the gradients at and beside Ta and W. In our tests it moved some heavy elements' by next to nothing, and Bi's in Bi₂Se₃ by over half.", "We haven't compared a gradient at W1 and W2 with measurement, so the known error doesn't cover it."], "caution": "Some of these results are doubtful; see the notes after them.", "structure": {"cell": {"a": 3.094, "b": 3.191, "c": 8.541}, "sites": [["Ta", "1a", 0, 0, 0], ["W", "1c", 0.5, 0, 0.2923], ["W", "1d", 0.5, 0.5, 0.7869], ["Mo", "1b", 0, 0.5, 0.5008], ["B", "1a", 0, 0, 0.7053], ["B", "1b", 0, 0.5, 0.2079], ["B", "1c", 0.5, 0, 0.5838], ["B", "1d", 0.5, 0.5, 0.0902]], "relaxed_in": "r²SCAN", "starting_structure": "a calculated one, made by putting other elements into a structure from the Materials Project or the Crystallography Open Database and relaxing it with the learned potential PET-OMat"}, "values": {"sites": {"Ta": {"Vzz_1e21_V_per_m2": -1.67, "asymmetry": 0.57, "isotope": "181Ta", "quadrupole_coupling_size_MHz": 128, "highest_NQR_line_MHz": 26.5}, "W1": {"Vzz_1e21_V_per_m2": -5.54, "asymmetry": 0.9}, "W2": {"Vzz_1e21_V_per_m2": 4.23, "asymmetry": 0.47}, "Mo": {"Vzz_1e21_V_per_m2": 2.56, "asymmetry": 0.5, "isotope": "95Mo", "quadrupole_coupling_size_MHz": 1.36, "highest_NQR_line_MHz": 0.392}, "B1": {"Vzz_1e21_V_per_m2": -0.18, "asymmetry": 0.26, "Vzz_axis": "along b", "isotope": "11B", "quadrupole_coupling_size_MHz": 0.181, "highest_NQR_line_MHz": 0.092}, "B2": {"Vzz_1e21_V_per_m2": -0.25, "asymmetry": 0.69, "Vzz_axis": "along b", "isotope": "11B", "quadrupole_coupling_size_MHz": 0.247, "highest_NQR_line_MHz": 0.133}, "B3": {"Vzz_1e21_V_per_m2": -0.23, "asymmetry": 0.16, "Vzz_axis": "along b", "isotope": "11B", "quadrupole_coupling_size_MHz": 0.224, "highest_NQR_line_MHz": 0.113}, "B4": {"Vzz_1e21_V_per_m2": -0.36, "asymmetry": 0.97, "isotope": "11B", "quadrupole_coupling_size_MHz": 0.349, "highest_NQR_line_MHz": 0.2}}}, "ground_state": {"method": "r²SCAN", "program": "dft", "energy_above_hull_meV_per_atom": 13, "magnetic_order": "none"}, "notes_on_the_results": {"notes": ["By Löwdin's projections, B2's p orbital along the axis of Vzz holds 0.93 electrons, and the two across it 0.87 each on average; B3's p orbital along the axis of Vzz holds 0.91 electrons, and the two across it 0.86 each on average; B4's p orbital along the axis of Vzz holds 0.94 electrons, and the two across it 0.87 each on average. These counts move charge from anions to cations, so they compare only between sites with like neighbours, and to about 0.03 electron. In our tests an imbalance of under 0.2 electron followed the gradient poorly.", "At Ta, W1, W2 and Mo, a coarser mesh of k-points may change the gradient by up to a quarter, or by 0.04 × 10²¹ V/m² where it is small.", "Where the asymmetry is near 1, Vzz's sign and axis say little."]}, "run_times": {"this_property": ["r²SCAN single point with electric field gradients, 2 runs (8 atoms): 11 s (2,244 k-points) and 18 s (4,760 k-points) on 16 vCPUs (AMD EPYC).", "r²SCAN single point (8 atoms, 968 k-points): 33 s on 4 vCPUs (AMD EPYC).", "Together these used 9.9 vCPU-minutes."]}}